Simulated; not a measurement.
{"series": "on α-cristobalite SiO₂(101) with 4.9 single silanols per nm²: first GaL₃ binds at O–H and loses L as HL; and in this step the radical NH₂ takes a hydrogen from the grafted group's L", "what_changes": "the ligand L", "about": "These values are gathered from the members' own records, and the series may have further members that aren't given here. A pair of members is compared in the methods that have both. The methods disagree on it if two put it in opposite orders, each by more than any stated margin, and it's otherwise too close to tell if one is within that margin. Signs are counted likewise. A percentage is null where the mean size is within the margin. Agreement between methods doesn't show that they're right.", "quantities": [{"quantity": "the barrier from the lowest earlier minimum on the surface to the saddle, in eV", "methods_and_checks": ["Plane-wave PAW DFT on slabs in VASP 6.6.1, with no zero-point terms. A learned potential proposed the structures, r²SCAN+rVV10 converged them, and any other method is a single point on those. This sort of step hasn't been checked against measurements. Where 17 of our saddles' energies from the gas were set against experiments, mostly for small molecules on silicon and metals, r²SCAN+rVV10 was off by 0.38 eV on average (70% of their mean size), and too low in 16. On the same structures the error was 0.30 eV (55%) in rev-vdW-DF2, 0.28 eV (51%) in RPBE. These checks, and any counts of repeated searches, are from calculations in our DFT code, another code. On our DFT code's structures for 81 cases, VASP's barriers and energies differed from that code's by a mean 0.016 eV in r²SCAN+rVV10 (1.4% of their mean size), by 0.009 eV or less in HSE06-D3(BJ) and RPBE (under 1%), and by 0.031 eV in rev-vdW-DF2 (3%). In the 38 quickest of 64 cases that were repeated whole, r²SCAN+rVV10's values differed by a median 0.013 eV (1%). But three of those searches ended with another path or site, and had values up to fourfold, or 1.5 eV, apart. RPBE has no dispersion term, so can put a state that dispersion binds, as it does a large adsorbed molecule, far too high. The methods' agreement is therefore also counted without it."], "members": [{"member": "Et", "note": "Its own record lists a doubt. Its radical was aimed by rule, with no wider search. It takes a hydrogen bond from an OH at the path's start and at its top saddle.", "r²SCAN+rVV10": 0.15, "HSE06-D3(BJ)": 0.21, "rev-vdW-DF2": -0.02, "RPBE": 0.02}, {"member": "Me", "note": "Its own record lists a doubt. Its radical was aimed by rule, with no wider search. It takes a hydrogen bond from an OH at the path's start, but not at its top saddle.", "r²SCAN+rVV10": 0.65, "HSE06-D3(BJ)": 0.68, "rev-vdW-DF2": 0.49, "RPBE": 0.53}], "agreement": {"margin": 0.03, "all methods but RPBE": {"on_each_member's_sign": {"agree": 1, "disagree": 0, "too_close_to_tell": 1}, "on_each_pair's_order": {"agree": 1, "disagree": 0}}, "all methods": {"on_each_member's_sign": {"agree": 1, "disagree": 0, "too_close_to_tell": 1}, "on_each_pair's_order": {"agree": 1, "disagree": 0}}, "HSE06-D3(BJ) against r²SCAN+rVV10": {"on_each_member's_sign": {"agree": 2, "disagree": 0}, "on_each_pair's_order": {"agree": 1, "disagree": 0}, "mean_difference": 0.045, "mean_absolute_difference_as_percent_of_the_mean_size": 11.3, "mean_absolute_difference_in_changes_between_members_as_percent_of_their_mean_size": 6.0}, "rev-vdW-DF2 against r²SCAN+rVV10": {"on_each_member's_sign": {"agree": 1, "disagree": 0, "too_close_to_tell": 1}, "on_each_pair's_order": {"agree": 1, "disagree": 0}, "mean_difference": -0.165, "mean_absolute_difference_as_percent_of_the_mean_size": 41.2, "mean_absolute_difference_in_changes_between_members_as_percent_of_their_mean_size": 2.0}, "RPBE against r²SCAN+rVV10": {"on_each_member's_sign": {"agree": 1, "disagree": 0, "too_close_to_tell": 1}, "on_each_pair's_order": {"agree": 1, "disagree": 0}, "mean_difference": -0.125, "mean_absolute_difference_as_percent_of_the_mean_size": 31.2, "mean_absolute_difference_in_changes_between_members_as_percent_of_their_mean_size": 2.0}}}, {"quantity": "the largest rise on the whole way from the reactants to the products, any desorption included, in eV", "methods_and_checks": ["Plane-wave PAW DFT on slabs in VASP 6.6.1, with no zero-point terms. A learned potential proposed the structures, r²SCAN+rVV10 converged them, and any other method is a single point on those. This sort of step hasn't been checked against measurements. Where 17 of our saddles' energies from the gas were set against experiments, mostly for small molecules on silicon and metals, r²SCAN+rVV10 was off by 0.38 eV on average (70% of their mean size), and too low in 16. On the same structures the error was 0.30 eV (55%) in rev-vdW-DF2, 0.28 eV (51%) in RPBE. These checks, and any counts of repeated searches, are from calculations in our DFT code, another code. On our DFT code's structures for 81 cases, VASP's barriers and energies differed from that code's by a mean 0.016 eV in r²SCAN+rVV10 (1.4% of their mean size), by 0.009 eV or less in HSE06-D3(BJ) and RPBE (under 1%), and by 0.031 eV in rev-vdW-DF2 (3%). In the 38 quickest of 64 cases that were repeated whole, r²SCAN+rVV10's values differed by a median 0.013 eV (1%). But three of those searches ended with another path or site, and had values up to fourfold, or 1.5 eV, apart. RPBE has no dispersion term, so can put a state that dispersion binds, as it does a large adsorbed molecule, far too high. The methods' agreement is therefore also counted without it."], "members": [{"member": "Et", "note": "Its own record lists a doubt. Its radical was aimed by rule, with no wider search. It takes a hydrogen bond from an OH at the path's start and at its top saddle.", "r²SCAN+rVV10": 0.69, "HSE06-D3(BJ)": 0.67, "rev-vdW-DF2": 0.67, "RPBE": 0.33}, {"member": "Me", "note": "Its own record lists a doubt. Its radical was aimed by rule, with no wider search. It takes a hydrogen bond from an OH at the path's start, but not at its top saddle.", "r²SCAN+rVV10": 0.67, "HSE06-D3(BJ)": 0.68, "rev-vdW-DF2": 0.64, "RPBE": 0.53}], "agreement": {"margin": 0.03, "all methods but RPBE": {"on_each_member's_sign": {"agree": 2, "disagree": 0}, "on_each_pair's_order": {"agree": 0, "disagree": 0, "too_close_to_tell": 1}}, "all methods": {"on_each_member's_sign": {"agree": 2, "disagree": 0}, "on_each_pair's_order": {"agree": 0, "disagree": 0, "too_close_to_tell": 1}}, "HSE06-D3(BJ) against r²SCAN+rVV10": {"on_each_member's_sign": {"agree": 2, "disagree": 0}, "on_each_pair's_order": {"agree": 0, "disagree": 0, "too_close_to_tell": 1}, "mean_difference": -0.005, "mean_absolute_difference_as_percent_of_the_mean_size": 2.2, "mean_absolute_difference_in_changes_between_members_as_percent_of_their_mean_size": null}, "rev-vdW-DF2 against r²SCAN+rVV10": {"on_each_member's_sign": {"agree": 2, "disagree": 0}, "on_each_pair's_order": {"agree": 0, "disagree": 0, "too_close_to_tell": 1}, "mean_difference": -0.025, "mean_absolute_difference_as_percent_of_the_mean_size": 3.7, "mean_absolute_difference_in_changes_between_members_as_percent_of_their_mean_size": null}, "RPBE against r²SCAN+rVV10": {"on_each_member's_sign": {"agree": 2, "disagree": 0}, "on_each_pair's_order": {"agree": 0, "disagree": 0, "too_close_to_tell": 1}, "mean_difference": -0.25, "mean_absolute_difference_as_percent_of_the_mean_size": 36.8, "mean_absolute_difference_in_changes_between_members_as_percent_of_their_mean_size": null}}}, {"quantity": "the saddle's energy from the gas, in eV", "methods_and_checks": ["Plane-wave PAW DFT on slabs in VASP 6.6.1, with no zero-point terms. A learned potential proposed the structures, r²SCAN+rVV10 converged them, and any other method is a single point on those. This sort of step hasn't been checked against measurements. Where 17 of our saddles' energies from the gas were set against experiments, mostly for small molecules on silicon and metals, r²SCAN+rVV10 was off by 0.38 eV on average (70% of their mean size), and too low in 16. On the same structures the error was 0.30 eV (55%) in rev-vdW-DF2, 0.28 eV (51%) in RPBE. These checks, and any counts of repeated searches, are from calculations in our DFT code, another code. On our DFT code's structures for 81 cases, VASP's barriers and energies differed from that code's by a mean 0.016 eV in r²SCAN+rVV10 (1.4% of their mean size), by 0.009 eV or less in HSE06-D3(BJ) and RPBE (under 1%), and by 0.031 eV in rev-vdW-DF2 (3%). In the 38 quickest of 64 cases that were repeated whole, r²SCAN+rVV10's values differed by a median 0.013 eV (1%). But three of those searches ended with another path or site, and had values up to fourfold, or 1.5 eV, apart. RPBE has no dispersion term, so can put a state that dispersion binds, as it does a large adsorbed molecule, far too high. The methods' agreement is therefore also counted without it."], "members": [{"member": "Et", "note": "Its own record lists a doubt. Its radical was aimed by rule, with no wider search. It takes a hydrogen bond from an OH at the path's start and at its top saddle.", "r²SCAN+rVV10": -0.41, "HSE06-D3(BJ)": -0.32, "rev-vdW-DF2": -0.55, "RPBE": -0.21}, {"member": "Me", "note": "Its own record lists a doubt. Its radical was aimed by rule, with no wider search. It takes a hydrogen bond from an OH at the path's start, but not at its top saddle.", "r²SCAN+rVV10": 0.09, "HSE06-D3(BJ)": 0.15, "rev-vdW-DF2": -0.03, "RPBE": 0.28}], "agreement": {"margin": 0.03, "all methods but RPBE": {"on_each_member's_sign": {"agree": 1, "disagree": 0, "too_close_to_tell": 1}, "on_each_pair's_order": {"agree": 1, "disagree": 0}}, "all methods": {"on_each_member's_sign": {"agree": 1, "disagree": 0, "too_close_to_tell": 1}, "on_each_pair's_order": {"agree": 1, "disagree": 0}}, "HSE06-D3(BJ) against r²SCAN+rVV10": {"on_each_member's_sign": {"agree": 2, "disagree": 0}, "on_each_pair's_order": {"agree": 1, "disagree": 0}, "mean_difference": 0.075, "mean_absolute_difference_as_percent_of_the_mean_size": 30.0, "mean_absolute_difference_in_changes_between_members_as_percent_of_their_mean_size": 6.0}, "rev-vdW-DF2 against r²SCAN+rVV10": {"on_each_member's_sign": {"agree": 1, "disagree": 0, "too_close_to_tell": 1}, "on_each_pair's_order": {"agree": 1, "disagree": 0}, "mean_difference": -0.13, "mean_absolute_difference_as_percent_of_the_mean_size": 52.0, "mean_absolute_difference_in_changes_between_members_as_percent_of_their_mean_size": 4.0}, "RPBE against r²SCAN+rVV10": {"on_each_member's_sign": {"agree": 2, "disagree": 0}, "on_each_pair's_order": {"agree": 1, "disagree": 0}, "mean_difference": 0.195, "mean_absolute_difference_as_percent_of_the_mean_size": 78.0, "mean_absolute_difference_in_changes_between_members_as_percent_of_their_mean_size": 2.0}}}, {"quantity": "the adsorption energy, in eV", "methods_and_checks": ["Plane-wave PAW DFT on slabs in VASP 6.6.1, with no zero-point terms. A learned potential proposed the structures, r²SCAN+rVV10 converged them, and any other method is a single point on those. This sort of step hasn't been checked against measurements. Where 17 of our saddles' energies from the gas were set against experiments, mostly for small molecules on silicon and metals, r²SCAN+rVV10 was off by 0.38 eV on average (70% of their mean size), and too low in 16. On the same structures the error was 0.30 eV (55%) in rev-vdW-DF2, 0.28 eV (51%) in RPBE. These checks, and any counts of repeated searches, are from calculations in our DFT code, another code. On our DFT code's structures for 81 cases, VASP's barriers and energies differed from that code's by a mean 0.016 eV in r²SCAN+rVV10 (1.4% of their mean size), by 0.009 eV or less in HSE06-D3(BJ) and RPBE (under 1%), and by 0.031 eV in rev-vdW-DF2 (3%). In the 38 quickest of 64 cases that were repeated whole, r²SCAN+rVV10's values differed by a median 0.013 eV (1%). But three of those searches ended with another path or site, and had values up to fourfold, or 1.5 eV, apart. RPBE has no dispersion term, so can put a state that dispersion binds, as it does a large adsorbed molecule, far too high. The methods' agreement is therefore also counted without it."], "members": [{"member": "Et", "note": "Its own record lists a doubt. Its radical was aimed by rule, with no wider search. It takes a hydrogen bond from an OH at the path's start and at its top saddle.", "r²SCAN+rVV10": -0.56, "HSE06-D3(BJ)": -0.53, "rev-vdW-DF2": -0.53, "RPBE": -0.23}, {"member": "Me", "note": "Its own record lists a doubt. Its radical was aimed by rule, with no wider search. It takes a hydrogen bond from an OH at the path's start, but not at its top saddle.", "r²SCAN+rVV10": -0.55, "HSE06-D3(BJ)": -0.53, "rev-vdW-DF2": -0.52, "RPBE": -0.24}], "agreement": {"margin": 0.03, "all methods but RPBE": {"on_each_member's_sign": {"agree": 2, "disagree": 0}, "on_each_pair's_order": {"agree": 0, "disagree": 0, "too_close_to_tell": 1}}, "all methods": {"on_each_member's_sign": {"agree": 2, "disagree": 0}, "on_each_pair's_order": {"agree": 0, "disagree": 0, "too_close_to_tell": 1}}, "HSE06-D3(BJ) against r²SCAN+rVV10": {"on_each_member's_sign": {"agree": 2, "disagree": 0}, "on_each_pair's_order": {"agree": 0, "disagree": 0, "too_close_to_tell": 1}, "mean_difference": 0.025, "mean_absolute_difference_as_percent_of_the_mean_size": 4.5, "mean_absolute_difference_in_changes_between_members_as_percent_of_their_mean_size": null}, "rev-vdW-DF2 against r²SCAN+rVV10": {"on_each_member's_sign": {"agree": 2, "disagree": 0}, "on_each_pair's_order": {"agree": 0, "disagree": 0, "too_close_to_tell": 1}, "mean_difference": 0.03, "mean_absolute_difference_as_percent_of_the_mean_size": 5.4, "mean_absolute_difference_in_changes_between_members_as_percent_of_their_mean_size": null}, "RPBE against r²SCAN+rVV10": {"on_each_member's_sign": {"agree": 2, "disagree": 0}, "on_each_pair's_order": {"agree": 0, "disagree": 0, "too_close_to_tell": 1}, "mean_difference": 0.32, "mean_absolute_difference_as_percent_of_the_mean_size": 57.7, "mean_absolute_difference_in_changes_between_members_as_percent_of_their_mean_size": null}}}, {"quantity": "the reaction energy, in eV", "methods_and_checks": ["Plane-wave PAW DFT on slabs in VASP 6.6.1, with no zero-point terms. A learned potential proposed the structures, r²SCAN+rVV10 converged them, and any other method is a single point on those. This sort of step hasn't been checked against measurements. Where 17 of our saddles' energies from the gas were set against experiments, mostly for small molecules on silicon and metals, r²SCAN+rVV10 was off by 0.38 eV on average (70% of their mean size), and too low in 16. On the same structures the error was 0.30 eV (55%) in rev-vdW-DF2, 0.28 eV (51%) in RPBE. These checks, and any counts of repeated searches, are from calculations in our DFT code, another code. On our DFT code's structures for 81 cases, VASP's barriers and energies differed from that code's by a mean 0.016 eV in r²SCAN+rVV10 (1.4% of their mean size), by 0.009 eV or less in HSE06-D3(BJ) and RPBE (under 1%), and by 0.031 eV in rev-vdW-DF2 (3%). In the 38 quickest of 64 cases that were repeated whole, r²SCAN+rVV10's values differed by a median 0.013 eV (1%). But three of those searches ended with another path or site, and had values up to fourfold, or 1.5 eV, apart. RPBE has no dispersion term, so can put a state that dispersion binds, as it does a large adsorbed molecule, far too high. The methods' agreement is therefore also counted without it."], "members": [{"member": "Et", "note": "Its own record lists a doubt. Its radical was aimed by rule, with no wider search. It takes a hydrogen bond from an OH at the path's start and at its top saddle.", "r²SCAN+rVV10": -0.54, "HSE06-D3(BJ)": -0.53, "rev-vdW-DF2": -0.61, "RPBE": -0.62}, {"member": "Me", "note": "Its own record lists a doubt. Its radical was aimed by rule, with no wider search. It takes a hydrogen bond from an OH at the path's start, but not at its top saddle.", "r²SCAN+rVV10": -0.3, "HSE06-D3(BJ)": -0.3, "rev-vdW-DF2": -0.32, "RPBE": -0.32}], "agreement": {"margin": 0.03, "all methods but RPBE": {"on_each_member's_sign": {"agree": 2, "disagree": 0}, "on_each_pair's_order": {"agree": 1, "disagree": 0}}, "all methods": {"on_each_member's_sign": {"agree": 2, "disagree": 0}, "on_each_pair's_order": {"agree": 1, "disagree": 0}}, "HSE06-D3(BJ) against r²SCAN+rVV10": {"on_each_member's_sign": {"agree": 2, "disagree": 0}, "on_each_pair's_order": {"agree": 1, "disagree": 0}, "mean_difference": 0.005, "mean_absolute_difference_as_percent_of_the_mean_size": 1.2, "mean_absolute_difference_in_changes_between_members_as_percent_of_their_mean_size": 4.2}, "rev-vdW-DF2 against r²SCAN+rVV10": {"on_each_member's_sign": {"agree": 2, "disagree": 0}, "on_each_pair's_order": {"agree": 1, "disagree": 0}, "mean_difference": -0.045, "mean_absolute_difference_as_percent_of_the_mean_size": 10.7, "mean_absolute_difference_in_changes_between_members_as_percent_of_their_mean_size": 20.8}, "RPBE against r²SCAN+rVV10": {"on_each_member's_sign": {"agree": 2, "disagree": 0}, "on_each_pair's_order": {"agree": 1, "disagree": 0}, "mean_difference": -0.05, "mean_absolute_difference_as_percent_of_the_mean_size": 11.9, "mean_absolute_difference_in_changes_between_members_as_percent_of_their_mean_size": 25.0}}}]}